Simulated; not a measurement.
{"formula": "Hf6GaSb2", "space_group": "P-62m", "property": "relaxed structure and formation energy", "method": {"name": "r²SCAN", "program": "dft", "known_error": "On compounds other than oxides and halides in our tests, it missed measured formation enthalpies by 0.06 eV per atom and volumes by 1.6% on average. Its competing phases and elements may have used any of our builds. Put on one zero, their energies agreed within 0.13 meV per atom in nine of ten, but about one magnetic run in fifty ended in another state."}, "notes": ["A learned potential took the relaxation's first steps, and DFT finished it. No distortion of lower symmetry was looked for, except any that an order of spins or orbitals brings, so the crystal may be unstable against one.", "The values with spin–orbit coupling rest on a further run, with no atom moved. All the others leave it out.", "The hull is built from a list of measured and predicted phases of these elements, in the same method. Most of those were relaxed by a learned potential and then loosely by DFT, which in a few left the potential's cell as it was.", "In our tests the cohesive energies of 22 transition metals missed by 0.4 eV per atom on average, and a compound carries its elements' errors in proportion.", "The states at the Fermi level are averaged over about 0.1 eV.", "A label such as Hf1 counts that element's sites, in the structure's order.", "The formation energy is relative to hcp Hf, α-Ga and rhombohedral Sb.", "Our list of phases has no other structure of this formula, so none was compared."], "values": {"formation_energy_eV_per_atom": -0.571, "energy_above_hull_meV_per_atom": 0, "cohesive_energy_eV_per_atom": 5.69, "band_gap_eV": 0.0, "states_at_fermi_level_per_eV_per_atom": 0.28, "unenhanced_sommerfeld_coefficient_mJ_per_K2_per_mol_of_atoms": 0.65, "density_g_per_cm3": 12.11, "volume_Å3_per_atom": 21.09, "magnetic_order": "none", "formation_energy_with_spin_orbit_eV_per_atom": -0.572, "band_gap_with_spin_orbit_eV": 0.0, "states_at_fermi_level_with_spin_orbit_per_eV_per_atom": 0.29, "dimensions_of_bonding": 3, "is_polar": false, "nearest_neighbours_Å": {"Hf–Ga": 2.67, "Hf–Sb": 2.9}, "neighbours": {"Hf1": "1 Ga at 3.00 Å, 4 Sb at 3.01 Å and 6 Hf (4 at 3.26 and 2 at 3.31 Å)", "Hf2": "2 Ga at 2.67 Å, 2 Sb at 2.90 Å and 8 Hf (2 at 3.17, 4 at 3.26 and 2 at 3.31 Å)", "Ga": "9 Hf (6 at 2.67 and 3 at 3.00 Å) [tricapped trigonal prism]", "Sb": "9 Hf (3 at 2.90 and 6 at 3.01 Å)"}, "shortest_distances_of_other_pairs_Å": {"Ga–Ga": 3.88, "Sb–Sb": 3.88}, "lowest_mixture_of_other_formulas": [{"formula": "Hf5GaSb2", "space_group": "I4/mcm", "share_of_atoms": 0.593, "formation_energy_eV_per_atom": -0.61, "structure_is_from": "our own calculations"}, {"formula": "Hf3Sb", "space_group": "I-4", "share_of_atoms": 0.296, "formation_energy_eV_per_atom": -0.439, "structure_is_from": "the Materials Project"}, {"formula": "Hf2Ga", "space_group": "I4/mcm", "share_of_atoms": 0.111, "formation_energy_eV_per_atom": -0.466, "structure_is_from": "the Materials Project"}], "energy_above_that_mixture_meV_per_atom": -28}, "structure": {"cell": {"a": 7.515, "c": 3.88}, "sites": [["Hf", "3f", 0.3998, 0, 0], ["Hf", "3g", 0.7565, 0, 0.5], ["Ga", "1a", 0, 0, 0], ["Sb", "2d", "1/3", "2/3", 0.5]], "relaxed_in": "r²SCAN", "before_relaxation": {"source": "a calculated one, made by putting other elements into a structure from the Materials Project or the Crystallography Open Database and relaxing it with the learned potential PET-OMat", "space_group": "P-62m", "cell": {"a": 7.543, "c": 3.905}, "sites": [["Hf", "3f", 0.4001, 0, 0], ["Hf", "3g", 0.7576, 0, 0.5], ["Ga", "1a", 0, 0, 0], ["Sb", "2d", "1/3", "2/3", 0.5]]}}, "notes_on_the_results": {"notes": ["The relaxed crystal is itself among the listed phases, one from Alexandria.", "No lower state came from starting with parallel spins."]}, "run_times": {"relaxation_and_ground_state": ["The learned potential PET-MAD, first guess at the structure, which DFT may not use (9 atoms): 9 s on 4 vCPUs (AMD EPYC).", "r²SCAN single point, 5 runs (9 atoms): from 15 s (225 k-points, light settings) to 43 s (637 k-points) on 4 vCPUs (Intel Xeon), summing to 2.6 min.", "r²SCAN relaxation (9 atoms, 250 k-points, 6 steps): 60 s on 4 vCPUs (Intel Xeon).", "r²SCAN single point with band energies (9 atoms, 270 k-points, bands at 128 k-points): 25 s on 16 vCPUs (Intel Xeon).", "r²SCAN single point with density of states (9 atoms, 128 k-points, 1,024-point k-mesh for the density of states): 42 s on 4 vCPUs (Intel Xeon).", "r²SCAN+SOC single point with density of states (9 atoms, 128 k-points, 1,024-point k-mesh for the density of states): 27 s on 16 vCPUs (AMD EPYC).", "Together these used 32 vCPU-minutes."]}}